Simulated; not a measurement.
{"property": "XPS core-level shifts at a defect", "host": "silicon", "formula": "Si", "space_group": "Fd-3m", "defect": "Se on a site of Si next to Te on a site of Si", "symbol": "Se_Si–Te_Si(+2)", "charge": 2, "series": ["Core-level shifts of Se in silicon", "Core-level shifts of Te in silicon", "Core-level shifts of the host's atoms around a guest on a site of Si next to Te on a site of Si in silicon"], "method": "Every value is calculated by DFT, and not measured, in the plane-wave PAW program VASP 6.6.1. The cell has 216 sites, on a lattice from r²SCAN in our DFT code, with one mean-value k-point, a cutoff of 320 eV and the PAW files Se_GW, Si_GW and Te_GW. The start is the lowest state of this charge in an earlier search of many sites, shapes and spins, in r²SCAN and HSE06. Its relaxation is in the meta-GGA r²SCAN, as a closed shell. That state's bonds, charges and core levels are used to choose at most three atoms, within 5.5 Å of the defect. On that structure, r²SCAN, the screened hybrid HSE06 and the GGA PBEsol give each one's binding energy as the difference of two total energies (ΔSCF), without and with a whole core hole. Its electron leaves the cell, the valence electrons relax, and the atoms and the other core electrons are held. The hole has no spin, and there is no spin–orbit coupling. Such an energy holds a constant of the PAW file, so only its shift is given, from a reference in the same supercell. Our own code aligns each cell with the perfect one by its far atoms' core levels, and takes out the potential of a charged defect's images, as Kumagai and Oba's point charges (Phys. Rev. B 89, 195205) in the crystal's calculated static permittivity. The warm-ups start from neutral atoms' density, which in a charged cell draws a harmless warning from VASP's mixer (BRMIX).", "definitions": "A positive shift is to a higher binding energy. It's that between two peaks of one sample, with one Fermi level, in the limit of few defects. A defect that moves the Fermi level also moves all the peaks together, which isn't counted. A charged defect's own potential is counted, with no screening by free carriers or by a nearby defect of the other sign. The initial-state part is from the Kohn–Sham core level in the ground state, and the screening part is the rest, which is negative where the electrons screen the hole better than at the reference. The final state is the one that an SCF with a closed shell reached, and there are no satellites, widths or intensities. Few atoms lie beside a dilute defect, so a shift doesn't show that its peak could be seen. A small v is a vacancy.", "lab_check": "This method missed its lab check, whose mark was a mean miss of 25%. On 36 shifts of a host's atom with one or two known bonds changed, r²SCAN's mean miss was 0.63 eV, or 56% of the measured shifts' mean size (59% in HSE06 and 52% in PBEsol). Of the 34 that were measured at 0.3 eV or more, it gave 33 the right sign and 1 almost no shift, but it gave the smaller shift of Si–H in silicon the wrong sign. All are lines of O, C, Si, Ge or As, so no metal's line was checked, and none was measured at a lone defect in a bulk crystal. They are of the same bond at a surface, at an interface or in a film, where its strain, screening and charge differ. Our shift was too large in 13 of the 14 where our defect was charged (mostly O–H), and too small in 15 of the 22 where it was neutral. On 6 shifts between two forms of a guest, mostly in heavily doped or implanted samples, r²SCAN's mean miss was 2.55 eV (89%), with every sign right. Most of that miss is from two shifts in SiO₂ between forms of opposite charge, which it made about 2.5 times too large.", "known_error": "In our tests in r²SCAN, a cell about twice as large moved 35 shifts at 16 charged defects by a mean 0.02 eV (1.5% of their mean size) and at most 0.08, and 12 shifts at 6 neutral ones by a mean 0.04 eV (6%) and at most 0.15, at a deep defect in silicon. A cutoff of 600 eV with harder PAW files for the light elements moved 20 shifts by a mean 0.01 eV (0.7%). Like atoms' core levels in the perfect cells differ by up to 0.04 eV, and mostly by under 0.01, so a shift of under 0.1 eV means little. Searching 61 defects again, with three times the random moves, found a lower state at 7 of their 183 stable charges (4%).", "notes": ["With one k-point, atoms that should be alike beside a deep defect in silicon can differ in their places and shifts, and the most shifted of them is the one given. ", "In our tests on a few gas molecules, the frozen core of this PAW file for Si made Si 2p shifts about 10% larger than all-electron ΔSCF's in PySCF with bonds to F or Cl, and about 20% with bonds to O."], "lines": [{"line": "Se 3d", "atom": "Se1", "which": "the defect's own Se", "neighbours_in_r²SCAN": "3 Si at 2.40 Å", "against": "the line of Se_Si(0) in the same crystal", "note": "With the hole the lowest empty level lies only 0.19 eV in PBEsol above the highest filled one, at this k-point. So some charge may have fallen towards that hole, or another final state may lie close by, and this shift is less sure. With the hole in the reference the far atoms feel only part of the charge that they do of a hole in the perfect crystal (64% in r²SCAN, 72% in HSE06 and 62% in PBEsol). So some charge may have fallen towards that hole, or another final state may lie close by, and this shift is less sure.", "shift_eV": {"r²SCAN": 0.33, "HSE06": 0.37, "PBEsol": 0.32}, "agreement_between_methods": "The three methods agree on the sign. They span 0.05 eV, or 15% of their mean size.", "parts_in_r²SCAN_eV": {"initial_state": 0.11, "screening": 0.22}, "alignment_and_images_included_in_r²SCAN_eV": 0.44, "reference_sites_in_r²SCAN": [{"neighbours": "4 Si at 2.51 to 2.56 Å"}]}, {"line": "Te 3d", "atom": "Te2", "which": "the defect's own Te", "neighbours_in_r²SCAN": "3 Si at 2.58 Å", "against": "the line of Te_Si(+2) in the same crystal", "shift_eV": {"r²SCAN": -0.78, "HSE06": -0.79, "PBEsol": -0.69}, "agreement_between_methods": "The three methods agree on the sign. They span 0.10 eV, or 13% of their mean size.", "parts_in_r²SCAN_eV": {"initial_state": -0.92, "screening": 0.14}, "alignment_and_images_included_in_r²SCAN_eV": -0.01, "reference_sites_in_r²SCAN": [{"neighbours": "4 Si at 2.62 Å"}]}, {"line": "Si 2p", "atom": "Si4", "which": "the Si whose bonds the defect changes most, or one of several such, which is on or near a site of its own, 2.4 Å from the nearest part of the defect", "neighbours_in_r²SCAN": "3 Si at 2.34 to 2.35 Å and 1 Se at 2.40 Å", "against": "the line of Si in the perfect crystal", "note": "With the hole the lowest empty level lies only 0.11 eV in PBEsol above the highest filled one, at this k-point. So some charge may have fallen towards that hole, or another final state may lie close by, and this shift is less sure.", "shift_eV": {"r²SCAN": 1.24, "HSE06": 1.3, "PBEsol": 1.13}, "agreement_between_methods": "The three methods agree on the sign. They span 0.17 eV, or 14% of their mean size.", "parts_in_r²SCAN_eV": {"initial_state": 1.29, "screening": -0.05}, "alignment_and_images_included_in_r²SCAN_eV": 0.45, "reference_sites_in_r²SCAN": [{"neighbours": "4 Si at 2.36 Å"}]}], "structure_in_r²SCAN": {"shape": "One Se lies between the sites, with 3 Si at 2.40 Å. One Te lies on a 4-fold site of Si, with 3 Si at 2.58 Å. A 4-fold site of Si is empty, 1.01 Å from the Se and 2.34 Å from the Te. Those two atoms are 3.35 Å apart.", "largest_force_eV_per_Å": 0.02, "triplet_above_the_closed_shell_at_this_structure_and_k_point_eV": 0.85, "nearest_and_most_shifted_atoms": {"columns": "atom, x, y and z (Å from the defect's middle), and initial-state shift (eV; Se 3d, Si 2p and Te 3d) from its own site in the perfect crystal, or for one of the defect's own atoms from its reference", "rows": ["Se1 -0.839 -0.839 0.839 +0.11", "Te2 1.094 1.094 -1.094 -0.92", "Si3 -1.759 1.176 1.759 +1.29", "Si4 1.176 -1.758 1.759 +1.29", "Si5 -1.759 -1.759 -1.176 +1.29", "Si6 2.617 -0.320 -2.617 +1.09", "Si7 2.617 2.617 0.320 +1.09", "Si8 -0.320 2.617 -2.617 +1.09", "Si9 -3.063 -0.269 3.063 +0.47", "Si10 -3.063 -3.063 0.269 +0.47", "Si11 -0.268 -3.063 3.063 +0.47", "Si12 -4.361 -1.623 1.623 +0.45", "Si13 -1.623 -1.623 4.362 +0.45", "Si14 -1.623 -4.361 1.624 +0.45", "Si15 2.468 -2.983 0.224 +0.64", "Si16 2.468 -0.223 2.984 +0.64", "Si17 -0.223 -2.984 -2.468 +0.64"]}, "references": {"Se_Si(0)": "One Se lies on a 4-fold site of Si, with 4 Si at 2.51 to 2.56 Å.", "Te_Si(+2)": "One Te lies on a 4-fold site of Si, with 4 Si at 2.62 Å."}, "primitive_cell_Å": ["0.0000 2.7221 -2.7221", "-2.7221 -2.7221 0.0000", "0.0000 2.7221 2.7221"], "supercell_matrix": [[-3, -6, -3], [-3, 0, 3], [-3, 0, -3]], "nearest_image_Å": 16.3}, "run_times": ["r²SCAN relaxation in VASP, with core levels and a triplet's single point, 3 runs (216 atoms): 581 to 792 s each on 16 vCPUs (AMD EPYC).", "r²SCAN relaxation of the perfect cell in VASP, with core levels and Bader charges (216 atoms): 466 s on 16 vCPUs (AMD EPYC).", "r²SCAN single point in VASP, and its Bader charges in critic2 (216 atoms): 447 s on 16 vCPUs (Intel Xeon).", "r²SCAN single points without a core hole and with each, in VASP, from a semilocal warm-up, 4 runs (216 atoms): 456 to 1,266 s each on 16 vCPUs (AMD EPYC, Intel Xeon).", "HSE06 single point without a core hole, in VASP, from a semilocal warm-up, 4 runs (216 atoms): 758 to 1,527 s each on 16 vCPUs (AMD EPYC, Intel Xeon).", "HSE06 single point with a core hole, in VASP, from a semilocal warm-up, 6 runs (216 atoms): 805 to 1,404 s each on 16 vCPUs (AMD EPYC).", "PBEsol single points without a core hole and with each, in VASP, from a semilocal warm-up, 4 runs (216 atoms): 297 to 694 s each on 16 vCPUs (AMD EPYC, Intel Xeon).", "PBEsol single point without a core hole, in VASP, from a semilocal warm-up (216 atoms): 156 s on 16 vCPUs (AMD EPYC)."]}